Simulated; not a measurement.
{"fragment": "HCOOH", "formula": "CH2O2", "covered_by": "hfac*, 3 in the cell, or 1.7 a nm²", "abbreviations": {"hfac": "hexafluoroacetylacetonate, C5HO2F6"}, "face": "Rh(211)", "about": "Part of a network of reactions for the thermal atomic layer deposition of Rh on itself. The slab was cut from the crystal at rev-vdW-DF2's lattice (a = 3.811 Å), and is 8.4 Å thick, with its lowest 50% of atoms held. It has (111) terraces three atoms wide, between (100) steps. In rev-vdW-DF2's tests of this slab with Cl, CO and an adatom, a finer k-mesh than the energies' moved an energy of adsorption by up to 0.02 eV (1.3%), a wider cell (where the site was the same) by 0.006 eV (0.4%), and more held layers by 0.03 eV (1.7%), where the percentages are of those energies' mean size. The clean slab has no moment in rev-vdW-DF2, but r²SCAN+rVV10 has a magnetic state that is 2 meV an atom lower, which isn't used.", "method": "Plane-wave PAW DFT in our DFT code. rev-vdW-DF2 made the structures and vibrations, from starts that learned potentials proposed, and r²SCAN+rVV10, optB88-vdW and RPBE are single points on those structures. optB88-vdW is close kin to rev-vdW-DF2, so their agreement shows little. RPBE has no dispersion, so it binds large fragments too weakly, to the slab and to each other. A star marks what is adsorbed. Energies are electronic, with no zero-point energy unless they say so. PET-MAD ran with D3 dispersion. The slab is Rh120, with its lowest 60 atoms held, in a cell of 1.78 nm² by 27.5 Å, with a dipole correction. Its k-mesh is 2×2 shifted for structures and 2×2 shifted for energies, which are extrapolated from a Gaussian smearing of 0.2 eV. Each energy had a search for lower electronic states. rev-vdW-DF2's also tested for a magnet, and the other methods have spin only where it found one. In a bond or a structure the slab's atoms are marked (s) and the layer's (l), and z is from the slab's highest atom under the layer alone. Atoms count as bonded within 1.22 times the sum of their covalent radii plus 0.1 Å, and hollows of different stacking aren't told apart. Wavenumbers are with the slab held still, so by the reduced mass the stretch of a bond to one of its atoms is too low, by up to about half where that atom is much the lighter. The layer is held still too, so the stretch of a heavy atom's bond to one of its light atoms can be several times too low. The layer's copies are spectators, and whatever the equation names is added to them. Every structure has that same count, which stay whole on the slab but are arranged anew, and its energy is taken against the layer alone, as its own search arranged it, which needn't be the lowest way. What is added can squeeze the spectators into the rest of a small cell, which can cost more than on a wide face at this coverage. Only a metal atom that is added, bare or in a complex, may bond to spectators, and not if one of its ligands is their like. Any other bond to one counts as another species, and so as another step. Whether such a layer would form, or last at a process's temperature, isn't tested here.", "the_layer_alone_in_rev-vdW-DF2": {"copies_by_their_bonds": {"C to 1 Rh (×2); O to 1 Rh (×2)": 3}}, "known_errors": ["Against 9 binding energies of H, O and small molecules on Ru, Rh and Ir, derived from measurements, the mean absolute error was 0.33 eV (29% of the mean size) in rev-vdW-DF2, 0.49 (43%) in r²SCAN+rVV10, 0.33 (29%) in optB88-vdW and 0.29 (25%) in RPBE. In rev-vdW-DF2, all of them were too strong. RPBE's error is mostly that of NH₃ and two alkanes, which it binds too weakly or not at all. In rev-vdW-DF2, 7 differences between them of over 0.2 eV (0.61 on average) were 25% off, and 100% had the right sign. So rev-vdW-DF2 missed our pass mark (0.2 eV and 25%, with differences under 50% off and 85% right in sign). Trends between faces are barely tested. No measured case had a halogen, a precursor or a large ligand, or was on Mo or a compound.", "That check is of clean faces. Among spectators only two values were checked, water's binding among O on Ru and CO's barrier to burning among O on Rh (with 0.44 of a layer, against the measured 0.5), and the mean absolute error was 0.18 eV (20% of the mean size) in rev-vdW-DF2, 0.33 (37%) in r²SCAN+rVV10, 0.18 (21%) in optB88-vdW and 0.27 (30%) in RPBE. These are too few for a pass.", "A lower arrangement may exist. A fragment that is no step's reactant has seldom had such a start.", "Of 161 random states and tops on covered faces, a search twice as long from another seed found one lower by over 0.1 eV for 29 (18%), by 1.12 eV at most, and only a higher one for 25. It found one for 1 of the 2 that had none.", "In 14 random cases with no spin in the narrower cells, VASP's r²SCAN+rVV10 gave the saddles' heights over their two ends within 0.008 eV of this program's on average (1.0% of their mean size), and 0.04 eV at worst."], "search": "The learned potential PET-MAD relaxed 56 starts, and then 32 changes to the lowest. Another learned potential relaxed the lowest again. DFT relaxed 4 of the proposed structures.", "reaction": "HCOOH(g) → HCOOH*", "its_energy_eV": {"covered": {"rev-vdW-DF2": -1.13, "r²SCAN+rVV10": -1.37, "optB88-vdW": -1.23, "RPBE": -0.33, "range": "1.04 eV, 102% of their mean size (0.24 eV without RPBE)", "signs": "agree"}, "clean": {"rev-vdW-DF2": -1.0, "r²SCAN+rVV10": -1.19, "optB88-vdW": -1.03, "RPBE": -0.38}}, "rise_from_the_clean_face_eV": {"rev-vdW-DF2": -0.13, "r²SCAN+rVV10": -0.18, "optB88-vdW": -0.21, "RPBE": 0.06, "range": "0.27 eV, 186% of their mean size (0.08 eV without RPBE)", "signs": "differ, but only by RPBE's"}, "in_rev-vdW-DF2": {"bonded": "O to 1 Rh", "bonded_on_the_clean_face": "O to 1 Rh", "bonds_to_the_slab_Å": {"O1–Rh(s)": [2.12]}, "own_bonds_Å": {"O1–C2": 1.24, "C2–H3": 1.1, "C2–O4": 1.3, "O4–H5": 1.01}, "bader_charge_e": 0.07, "bader_charges_e": {"O1": -1.14, "C2": 1.59, "H3": 0.11, "O4": -1.12, "H5": 0.63}, "work_function_eV": {"the_layer_alone": 5.8, "with_it": 5.5}, "wavenumbers_cm-1": "56 84 88 166 266 270 664 875 1013 1189 1336 1361 1596 2957 3022", "to_the_nearest_spectators_Å": ["H5–O(l) 1.67", "C2–F(l) 3.13", "O4–F(l) 3.52"], "structure_Å": "O1 0.00 0.00 1.92; C2 0.23 -0.35 3.09; H3 0.28 0.41 3.88; O4 0.44 -1.55 3.53; H5 0.36 -2.30 2.85; Rh(s) 0.00 -0.76 -0.06; O(l) 0.45 -3.75 2.04; F(l) 2.96 1.13 2.72; F(l) 3.96 -1.46 3.54"}, "notes": ["Some of the clean face's values are from a cell of another width."], "run_times": ["a search for a fragment's layers with the learned potential PET-MAD (218 atoms): 7,872 s on 16 vCPUs (AMD EPYC).", "anneals by molecular dynamics, and relaxations with a learned potential, and not DFT (162 atoms): 142 s on one shared H100.", "relaxations with a learned potential, and not DFT, 2 runs (162 to 167 atoms): 3 s each on one shared H100.", "rev-vdW-DF2 relaxation of a slab in our DFT code, 9 runs (162 to 167 atoms): 321 to 3,027 s each on 16 vCPUs (AMD EPYC, Intel Xeon).", "rev-vdW-DF2 single point on a slab in our DFT code, with a search for lower electronic states, 3 runs (162 to 167 atoms): 86 to 798 s each on 16 vCPUs (AMD EPYC, Intel Xeon).", "a search for a fragment's poses with the learned potential PET-MAD (125 atoms): 779 s on 16 vCPUs (AMD EPYC).", "a search for a fragment's poses among spectators with the learned potential PET-MAD (167 atoms): 877 s on 16 vCPUs (AMD EPYC).", "r²SCAN+rVV10 single point on a slab in our DFT code, with a search for lower electronic states, 2 runs (162 to 167 atoms): 538 to 727 s each on 16 vCPUs (AMD EPYC, Intel Xeon).", "optB88-vdW single point on a slab in our DFT code, with a search for lower electronic states, 2 runs (162 to 167 atoms): 151 to 155 s each on 16 vCPUs (AMD EPYC).", "RPBE single point on a slab in our DFT code, with a search for lower electronic states, 2 runs (162 to 167 atoms): 92 to 136 s each on 16 vCPUs (AMD EPYC, Intel Xeon).", "rev-vdW-DF2 force constants of an adsorbate by finite differences in our DFT code (167 atoms): 1,791 s on 16 vCPUs (AMD EPYC)."]}